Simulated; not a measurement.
{"formula": "GeV2I6", "space_group": "C2/m", "property": "Bader charges", "method": {"name": "r²SCAN+U+rVV10 (U = 1 eV on V), with Bader's analysis of the density", "program": "our DFT code", "known_error": "In our tests on over 100 crystals, our DFT code's and VASP's mean charges of an element differed by 0.01 e in the median, and by about 0.3 e at most, in perchlorates, where our DFT code's match a calculation with all the electrons."}, "notes": ["Sites are numbered by element in the order of the structure's list, and are given only where an element's atoms differ by 0.05 e or more.", "A Bader charge is not an oxidation state: in a salt it's usually smaller, and in an alloy it also counts how the atoms share the space.", "Our own script averages the atoms' charges, and gives any maximum of the density on a bond between two like atoms of a non-metal or metalloid to those atoms.", "The values leave out spin–orbit coupling.", "The remaining notes are on the crystal's structure and ground state.", "In our tests on five chlorides and bromides, the gap in r²SCAN with a U was up to 1.5 eV too narrow.", "r²SCAN+U+rVV10 can choose the wrong magnetic order, or give one to a crystal that really has none."], "caution": "The crystal's structure or ground state is in some doubt; see the notes after the results.", "values": {"mean_charges_e": {"Ge": 0.75, "V": 1.22, "I": -0.53}, "charges_of_unlike_sites_e": {"I1": -0.53, "I2": -0.61, "I3": -0.45}, "mean_basin_volumes_Å3": {"Ge": 18.8, "V": 13.5, "I": 42.9}}, "structure": {"cell": {"a": 15.392, "b": 4.137, "c": 9.883, "beta": 105.52}, "sites": [["Ge", "2a", 0, 0, 0], ["V", "4i", 0.3328, 0, 0.6655], ["I", "4i", 0.0341, 0, 0.3113], ["I", "4i", 0.3006, 0, 0.3661], ["I", "4i", 0.3565, 0, 0.9641]], "relaxed_in": "r²SCAN+U+rVV10 (U = 1 eV on V)", "starting_structure": "a calculated one from the Alexandria database"}, "ground_state": {"method": "r²SCAN+U+rVV10", "program": "our DFT code", "energy_above_hull_meV_per_atom": 5, "magnetic_order": "ferromagnetic", "kind_of_order_is_decided_in_this_method": false}, "notes_on_the_results": {"notes": ["The remaining notes are on the crystal's structure and ground state.", "The magnetic order is undecided, since the lowest states are too close to rank with confidence.", "The gap depends on the order: in r²SCAN+U+rVV10 and on the same k-points, another state, with opposed spins and no net moment, has a gap that is 0.14 eV wider."]}, "run_times": {"this_property": ["Our DFT code, r²SCAN+U+rVV10 single point with Bader charges (9 atoms, 160 k-points, spin-polarised): 77 s on 16 vCPUs (Intel Xeon)."]}}